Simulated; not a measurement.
{"formula": "C18H14I2N2O2", "space_group": "P-1", "property": "Bader charges", "method": {"name": "r²SCAN+rVV10, with Bader's analysis of the density", "program": "our DFT code", "known_error": "In our tests on over 100 crystals, our DFT code's and VASP's mean charges of an element differed by 0.01 e in the median, and by about 0.3 e at most, in perchlorates, where our DFT code's match a calculation with all the electrons."}, "notes": ["Sites are numbered by element in the order of the structure's list, and are given only where an element's atoms differ by 0.05 e or more.", "A Bader charge is not an oxidation state: in a salt it's usually smaller, and in an alloy it also counts how the atoms share the space.", "Our own script averages the atoms' charges, and gives any maximum of the density on a bond between two like atoms of a non-metal or metalloid to those atoms.", "The values leave out spin–orbit coupling."], "caution": "The crystal's structure or ground state is in some doubt; see the notes after the results.", "values": {"mean_charges_e": {"C": 0.15, "H": 0.15, "O": -1.24, "N": -1.33, "I": 0.12}, "charges_of_unlike_sites_e": {"C1": -0.03, "C2": -0.01, "C3": -0.02, "C4": -0.26, "C5": 0.02, "C6": 0.55, "C7": -0.04, "C8": 0.53, "C9": -0.03, "C10": 0.64, "C11": -0.26, "C12": 0.0, "C13": -0.03, "C14": -0.02, "C15": 0.65, "C16": -0.02, "C17": 0.54, "C18": 0.53, "H1": 0.07, "H2": 0.08, "H3": 0.07, "H4": 0.06, "H5": 0.1, "H6": 0.06, "H7": 0.07, "H8": 0.63, "H9": 0.07, "H10": 0.63, "H11": 0.07, "H12": 0.08, "H13": 0.06, "H14": 0.07, "I1": 0.15, "I2": 0.1}, "mean_basin_volumes_Å3": {"C": 10.6, "H": 5.6, "O": 16.9, "N": 15.5, "I": 44.1}}, "structure": {"cell": {"a": 9.167, "b": 10.327, "c": 10.818, "alpha": 73, "beta": 69.93, "gamma": 64.32}, "sites": [["C", "2i", 0.0052, 0.2541, 0.2273], ["C", "2i", 0.0275, 0.6186, 0.7293], ["C", "2i", 0.0639, 0.4686, 0.1898], ["C", "2i", 0.0726, 0.8554, 0.2052], ["C", "2i", 0.1108, 0.8853, 0.3047], ["C", "2i", 0.1274, 0.217, 0.1116], ["C", "2i", 0.1532, 0.5827, 0.606], ["C", "2i", 0.183, 0.4233, 0.0759], ["C", "2i", 0.183, 0.4733, 0.546], ["C", "2i", 0.1986, 0.8046, 0.0926], ["C", "2i", 0.2732, 0.8688, 0.2925], ["C", "2i", 0.3156, 0.4296, 0.4281], ["C", "2i", 0.3314, 0.3128, 0.3773], ["C", "2i", 0.3619, 0.7877, 0.0828], ["C", "2i", 0.4022, 0.8187, 0.1816], ["C", "2i", 0.4354, 0.4935, 0.3631], ["C", "2i", 0.4404, 0.5598, 0.7462], ["C", "2i", 0.461, 0.266, 0.2682], ["H", "2i", 0.0129, 0.9232, 0.3916], ["H", "2i", 0.043, 0.5709, 0.2138], ["H", "2i", 0.0643, 0.8158, 0.7158], ["H", "2i", 0.1065, 0.4072, 0.5885], ["H", "2i", 0.1547, 0.1188, 0.0763], ["H", "2i", 0.2265, 0.6515, 0.5621], ["H", "2i", 0.2561, 0.4888, 0.0135], ["H", "2i", 0.2614, 0.7395, 0.9238], ["H", "2i", 0.244, 0.2575, 0.4242], ["H", "2i", 0.3579, 0.241, 0.9084], ["H", "2i", 0.3468, 0.5111, 0.7968], ["H", "2i", 0.434, 0.5833, 0.3964], ["H", "2i", 0.4605, 0.747, -0.0027], ["H", "2i", 0.4753, 0.1742, 0.2293], ["O", "2i", 0.1599, 0.7731, -0.0005], ["O", "2i", 0.4422, 0.2013, 0.824], ["N", "2i", 0.2165, 0.2993, 0.037], ["N", "2i", 0.4256, 0.6718, 0.7942], ["I", "2i", 0.175, 0.1138, 0.7763], ["I", "2i", 0.3281, 0.9189, 0.4418]], "relaxed_in": "r²SCAN+rVV10", "starting_structure": "a measured one from the Crystallography Open Database"}, "ground_state": {"method": "r²SCAN+rVV10", "program": "our DFT code", "energy_above_hull_meV_per_atom": 285, "magnetic_order": "none"}, "notes_on_the_results": {"notes": ["The remaining notes are on the crystal's structure and ground state.", "Its volume ends 7% smaller than in the measured structure from which it began. The calculation leaves out thermal and zero-point expansion.", "In our tests on crystals of molecules, so narrow a gap in r²SCAN+rVV10 was typically 25 to 40% narrower than HSE06's, which may itself be too narrow."]}, "run_times": {"this_property": ["Our DFT code, r²SCAN+rVV10 single point with Bader charges (76 atoms, 48 k-points): 97 s on 16 vCPUs (Intel Xeon)."]}}